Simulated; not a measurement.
{"formula": "Sr6Y2Al4O15", "space_group": "C2", "property": "point defect", "of": {"defect": "Sr on Y's site"}, "method": {"name": "HSE06 supercell at one k-point, with the atoms held where r²SCAN left them after a search in PBEsol, and corrected for its size", "program": "VASP 6.6.1, with our DFT code for the band gap and the permittivities, and pydefect 0.10.1 for the correction", "known_error": "This sort of defect wasn't checked systematically, but donors' levels deeper than 0.1 eV were 0.3 eV from measured ones on average, and anion vacancies' 0.5 eV; it binds localised holes less deeply than our study in r²SCAN, by up to 2 eV in the widest gaps."}, "notes": ["Charges from +3 to −1 were calculated, in a supercell of 81 atoms whose images lie 9.6 Å apart. There, at one k-point, VASP relaxed 14 defect structures with PBEsol, and then, with r²SCAN, the best at each charge that the defect held. A relaxation stops, often at its first step in the second functional, once it is predicted to gain under 4 meV more in the first or 8 meV in the second, and that gain is counted. One that runs out of steps may have up to 50 meV left. The size correction (after Kumagai and Oba) uses a static permittivity of 12 to 21 by axis.", "This Sr has no valence electron left to give once the defect's charge is −1, so at +1 the further holes are on the host's atoms, some of which may have formed a new bond. Only the nearest neighbours are listed, so longer bonds may be left out.", "The remaining notes are on the crystal's structure and ground state.", "The gap in r²SCAN is typically 20 to 30% too narrow, by our tests."], "caution": "Some of these results are doubtful; see the notes after them.", "values": {"host_band_gap_eV": 5.72, "stable_charges": [1, -1], "transition_levels": [{"charges": "+1/-1", "above_valence_band_eV": 0.96, "below_conduction_band_eV": 4.76}]}, "structure": {"cell": {"a": 17.58, "b": 5.733, "c": 7.697, "beta": 90.75}, "sites": [["Sr", "2a", 0, 0, 0], ["Sr", "2b", 0, 0.9351, 0.5], ["Sr", "4c", 0.1591, 0.5644, 0.9671], ["Sr", "4c", 0.1733, 0.5451, 0.5042], ["Y", "4c", 0.157, 0.0404, 0.2463], ["Al", "4c", 0.0131, 0.5004, 0.2267], ["Al", "4c", 0.1907, 0.0521, 0.7561], ["O", "2a", 0, 0.5037, 0], ["O", "4c", 0.0432, 0.2159, 0.272], ["O", "4c", 0.0706, 0.6136, 0.6918], ["O", "4c", 0.0883, 0.7039, 0.2589], ["O", "4c", 0.1371, 0.0324, 0.9481], ["O", "4c", 0.1592, 0.0398, 0.5372], ["O", "4c", 0.2399, 0.3199, 0.7667], ["O", "4c", 0.2393, 0.3293, 0.2269]], "relaxed_in": "r²SCAN", "starting_structure": "a calculated one from the Materials Project"}, "ground_state": {"method": "r²SCAN", "program": "our DFT code", "energy_above_hull_meV_per_atom": 0, "magnetic_order": "none"}, "notes_on_the_results": {"notes": ["VASP then ran HSE06 on three of the defect's structures and on the perfect cell, with the atoms held. Those are the states that were stable in r²SCAN or might become so, and the hybrid hasn't tested any other charge. The valence-band top is the perfect cell's highest level, moved by r²SCAN's step from its k-point to the true top, and the gap of 5.7 eV is HSE06's by our DFT code.", "As the Fermi level rises through the gap, the defect's charge goes from +1 to −1. (+1/−1) lies 0.96 eV above the valence-band top and 4.76 eV below the conduction-band bottom. It takes more than one electron at once (negative U), and there the charge 0 lies 0.30 eV higher.", "Counting from the valence-band top, the study from r²SCAN's energies, in the same gap, has (+1/0) unsettled at 0.41 eV; (0/−1) at 1.32 eV.", "At a charge of −1, it has 6 O at 2.34 to 2.46 Å, where Y had 6 O at 2.21 to 2.32 Å. At a charge of +1, it has 6 O at 2.35 to 2.48 Å, where Y had 6 O at 2.21 to 2.32 Å, and lies 0.4 Å off the site, and one O atom has moved 1.8 Å off its site.", "At a charge of +1, HSE06 leaves a force of 1.1 eV/Å, net of any in the perfect cell, on an atom, so that state might gain up to some tenths of an eV by relaxing. The study in r²SCAN traps a hole 1.32 eV from the valence-band top, at a charge of 0. Methods can differ by half an eV or more on such a carrier, even on one structure.", "HSE06 often makes so wide a gap too narrow, by a few tenths of an eV or, in the widest, by over 2 eV, so levels may lie further from one edge or both than is given, and one just inside the true gap may be missed."]}, "run_times": {"this_property": ["Our DFT code, r²SCAN single point (27 atoms, 24 k-points): 18 s on 4 vCPUs (Intel Xeon).", "Our DFT code, HSE06 single point with band energies (27 atoms, 15 k-points, bands at 3 k-points): 6.9 min on 16 vCPUs (Intel Xeon).", "Our DFT code, r²SCAN single point with band energies (27 atoms, 50 k-points, bands at 4 k-points): 35 s on 16 vCPUs (Intel Xeon).", "Our DFT code, r²SCAN DFPT Γ-point phonons, permittivity and Born charges with their ground state (27 atoms, 24 k-points, 48-point k-mesh for the field's response in a reduced basis): 33 min on 16 vCPUs (Intel Xeon).", "pydefect, finite-size charge corrections, 28 runs: 2 to 3 s each on 4 vCPUs, summing to 66 s.", "Its runs, timed or not, include those on the perfect crystal, and the semilocal search for the defect's structures."]}}